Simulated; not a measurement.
{"film": "amorphous In–Zn oxide (In:Zn = 1:5)", "defect": "one added H", "series": "Added H atoms in amorphous In–Zn oxide (In:Zn = 1:5), from site to site", "method": "Plane-wave PAW DFT in our DFT code, at the one k-point (¼, ¼, ¼) and at the film's own fixed lattice. r²SCAN found the structures, with the middle of a smooth cutoff at 330 eV in the searches and then at 540 eV. HSE06, DD-PBE0 and HISS are single points at those structures, at 510 eV. DD-PBE0 has 1/ε∞ = 0.253 of exact exchange, by the film's calculated ε∞, and HISS is a double range-separated hybrid. An even number of electrons was relaxed without spin, and then tested for a lower magnetic state in r²SCAN, but in the hybrids only at saddles with a narrow gap. \"HSE06, relaxed\" is no single point, but has each structure converged again in HSE06. At each charge DFT relaxed starting structures about the site, and for a full shell that stayed there a learned potential proposed more. The lowest form at the site was taken, which needn't be the lowest in the cell. Where hops were searched, it then settled, step by step, into any lower minimum that it reaches with its electrons kept, either over less than 0.2 eV or, if that minimum is no hop away, by a way no higher than its lowest hop. Values are for the settled form unless they say otherwise. H was searched throughout one sphere, of radius 3.5 Å about an O, so its forms lie at different places. At +1 it's a hydroxyl. At −1 it was searched as H⁻ on metal, and separately as a hydroxyl beside two electrons that metals trap within 4.2 Å of the H, and a level takes the lower of those in each method unless it says otherwise. That second search mostly began by drawing two metals together as the O between them made way. It had no learned potential, hops or settling, so how fast its form arises is unknown, and charge 0 wasn't started from it. A formation energy has the Fermi level at the conduction edge, counts O from ½O₂ and H from ½H₂ at rest, and has Kumagai and Oba's correction for a charge's images. A level (q/q′) is the Fermi level at which those charges tie. Levels are counted from the same method's conduction edge in the perfect cell, with its atoms at rest, so a negative one is in the gap and a positive one in the band. That edge is at Γ, from a 2×2×2 mesh. Electrons that spread over more than a quarter of the atoms are the band's, and give no value. Atoms' shares and charges, lengths and harmonic wavenumbers are r²SCAN's. A free energy adds the ideal gas and three modes for each atom that comes or goes, and no other change in the film's vibrations or edges. To see whether the glass itself had relaxed, each full shell's form was undone, with any missing O put back in the best of up to 25 holes. A form one hop away wasn't, and may include such a gain. It's the end of one of the lowest few hops, and others may end lower. In, Ga and Zn count as bonded to O within 2.65, 2.35 and 2.5 Å, and to H within 2.45, 2.2 and 2.25. A bond to O is broken or made if it passes that by 0.15 Å on both sides. Coordinates are in Å from the O, the vacant site, the H or the middle of two H.", "film's_making": "The film is modelled by 6 cubic, periodic and stoichiometric cells of 150 atoms, with no surface and no hydrogen of their own. A learned potential cooled each from a melt, at 30 K/ps from 1,900 to 700 K, at no pressure. Most compositions were cooled more slowly, but those like this one then tend to crystallise. 2 more of this film's cells were dropped for beginning to crystallise. r²SCAN relaxed the cells to zero pressure, though a cube keeps a shear stress of about 1 GPa, and aged them: it put a vacancy (neutral, and +2) or a proton at each O, or a hydride beside each metal atom, relaxed, undid that and relaxed again, and kept any form that was over 0.04 eV lower with no O–O or metal–metal bond. A wider search can still find lower ones. A sputtered or ALD film isn't made so, and its structure may differ.", "known_errors": "At 34 sites r²SCAN's search was repeated with twice the effort and another seed. Of their 60 forms, 49 kept their energy within 0.05 eV. Seven came out lower, by up to 0.4 eV (about 30% of r²SCAN's gap), and four higher, by up to 0.75. Forms in five compositions were relaxed again in cells eight times as large, in r²SCAN at the lower cutoff and with no new search. Some bare vacancies then gave their electrons to the band, and fell by 0.4 to 1.5 eV (30% of r²SCAN's gap or more), so the small cell can hold forms that a film wouldn't. They were all three neutral ones whose filled level lay within 0.3 eV of the conduction edge, three of 13 from there to 0.7, and seven of nine at +1 within 0.6, but none of 13 deeper forms. With electrons kept at the defect, 39 levels moved by 0.05 eV (root mean square; 4% of that gap), and 81 formation energies by 0.06, but 20 others, in which more than five atoms move over 0.5 Å, by 0.18 (15%). At the same structures, 16 r²SCAN levels differed in VASP by 0.04 eV, and 40 formation energies by 0.07 (root mean squares; 3 and 5% of the gap). From each method's conduction edge, 29 levels lay on average 0.57 eV higher in r²SCAN than in the RPA with G₀W₀'s edge, and 0.40 higher in HSE06 (19 and 14% of G₀W₀'s gap). DD-PBE0's and HISS's differed from the RPA's by 2 and 5% of it (root mean squares), though their gaps are 17% wider. Those tests were made before the hydroxyl was searched at −1. With about twice the starts its energy stayed within 0.05 eV at 17 of 24 sites, fell at six, by up to 0.3 eV (about 25% of r²SCAN's gap), and rose at one, by 0.4. A site then also starts from the whole cell's other minima, which lowered about one in eight, by a median of 0.3 eV and up to 1.2. Others may be missed by as much. In cells eight times as large, 20 forms with two electrons trapped beside one H were relaxed again too. Five of the nine whose filled level lay over r²SCAN's conduction edge or within 0.3 eV of it gave them to the band, but none of 11 deeper ones. With their electrons kept, their levels moved by 0.05 eV (root mean square; 3% of r²SCAN's gap). With the hydroxyl, 13 r²SCAN levels differed in VASP by 0.02 eV (2% of the gap), and 11 lay on average 0.57 eV over the RPA's, HSE06's 0.36 over, DD-PBE0's 0.04 under and HISS's 0.06 over (19, 12, 1 and 2% of G₀W₀'s gap). The correction for images puts its whole charge at the H, which by a model of two point charges lowers its level by about 0.02 eV.", "lab_check": "We found no measured thermodynamic level or formation energy of this defect in an amorphous film, so those and their trends with composition are unchecked. r²SCAN and HSE06 make H a shallow donor in crystalline ZnO, In₂O₃ and β-Ga₂O₃, as H or muonium is observed to be, while DD-PBE0 and HISS put its (+1/−1) level 0.3 eV under β-Ga₂O₃'s conduction edge. In dense amorphous InGaZnO₄ each method makes the lowest H⁺ stabler than the lowest H⁻ up to the conduction edge, in all eight cells, and in HSE06 no neutral atom was stable at any of 58 sites, as measured carriers and muons imply. A hydroxyl beside two trapped electrons, which was searched after that check, is stabler than the cell's lowest H⁺ at the edge in one of them in DD-PBE0 and HISS, and in none in r²SCAN or HSE06. With no bar set, H⁻'s filled level there (at the 50 or so sites where it stood out from the valence band) was on average 27% shallower in HSE06 than a measured state that grows with H but may be OH's, and 3 to 6% deeper in HISS and DD-PBE0. Five of hydrogen's harmonic wavenumbers in crystalline ZnO and In₂O₃ were 5.3% from measured ones in r²SCAN (root mean square, with the stretches' anharmonicity taken out), which just misses our bar of 5%. HSE06's gap of amorphous InGaZnO₄ is 21% under measured ones, and DD-PBE0's and HISS's are 8 to 9% over.", "cell": {"atoms": "In12 Zn60 O78", "side_Å": 12.29, "film's_density_g/cm³": 5.92}, "site": "cell 4, site 115, an O that was chosen at random, apart from its cell's others", "cell's_gap_eV": {"r²SCAN": 0.86, "HSE06": 1.97, "DD-PBE0": 2.69, "HISS": 2.86, "HSE06, relaxed": 2.02}, "calculated_static_permittivity_in_the_correction": 12.1, "charges": [{"charge": "+1", "starting_structures": "53, of which 5 went to another place or bonding", "hydrogen_is": "a hydroxyl", "hydrogen": [{"nearest_O_Å": 0.979, "next_O_Å": 2.02, "between_those_O_Å": 2.87, "nearest_O's_metals": "Zn at 2.04 Å (4 O), Zn at 2.05 Å (4 O), In at 2.14 Å (5 O)", "Bader_charge_e": 0.62}], "from_the_chosen_site_Å": 3.07, "film's_change": {"furthest_move": "O by 1.30 Å", "move_over_0.5_Å": "4 O and 2 Zn", "bonds_broken": "1 In–O and 4 Zn–O", "bonds_made": "2 Zn–O"}, "atoms_within_3.5_Å_xyz": "H 0.00 0.00 0.00; O 0.19 -0.96 -0.10; O 0.71 1.77 0.64; O -0.90 0.73 -1.86; In 0.12 -1.12 -2.23; Zn 1.74 -1.37 1.17; Zn -0.88 -2.25 1.07; Zn -0.09 2.52 -1.15; Zn 0.39 1.28 2.49; Zn 2.53 1.39 -0.03; O 1.25 -0.57 2.89; O 3.17 -0.40 0.39; Zn -2.71 1.43 -1.00; O -1.67 -1.28 2.49", "H's_wavenumbers_cm⁻¹": [3482, 1003, 754], "formation_energy_eV": {"r²SCAN": -1.23, "HSE06": -1.09, "DD-PBE0": -0.79, "HISS": -0.9, "HSE06, relaxed": -1.06}, "of_which_the_images'_correction_in_r²SCAN_eV": 0.12}, {"charge": "0", "searched_without": "any start from the hydroxyl beside trapped electrons, which with one electron may be a form too, and the lowest", "starting_structures": "2, of which 1 gave electrons to the conduction band", "hydrogen_is": "H on metal", "hydrogen": [{"nearest_O_Å": 2.328, "its_metals": "Zn at 1.67 Å (4 O), Zn at 1.72 Å (3 O)", "Bader_charge_e": -0.23}], "from_the_chosen_site_Å": 2.36, "film's_change": {"furthest_move": "Zn by 0.57 Å", "move_over_0.5_Å": "1 Zn", "bonds_broken": "1 Zn–O"}, "formation_energy_eV": {"r²SCAN": 1.74, "HSE06": 2.17, "DD-PBE0": 2.18, "HISS": 2.31}}, {"charge": "−1", "searched_as": "H⁻ on metal", "starting_structures": "45, of which 7 went to another place or bonding and 7 gave electrons to the conduction band", "hydrogen_is": "H on metal", "hydrogen": [{"nearest_O_Å": 2.266, "its_metals": "Zn at 1.61 Å (3 O), Zn at 1.66 Å (3 O)", "Bader_charge_e": -0.44}], "from_the_chosen_site_Å": 2.56, "film's_change": {"furthest_move": "O by 0.74 Å", "move_over_0.5_Å": "2 O and 1 Zn", "bonds_broken": "2 Zn–O"}, "atoms_within_3.5_Å_xyz": "H 0.00 0.00 0.00; Zn -0.82 1.32 -0.41; Zn 0.26 -1.28 -1.02; O 0.33 -2.10 0.77; Zn -1.17 -1.18 1.72; Zn 1.66 -0.95 1.64; O 2.22 0.89 1.19; O 0.64 2.42 -1.17; O 1.48 -0.39 -2.31; O -1.14 2.16 1.32; O -2.12 0.64 -1.76; O 0.25 -0.30 2.88; O -2.73 -0.31 1.14; In 0.61 1.79 2.42; Zn 2.23 2.47 0.04; Zn 1.12 1.49 -2.81; O -0.67 -2.12 -2.56", "H's_wavenumbers_cm⁻¹": [1857, 1062, 504], "highest_filled_Kohn–Sham_level_with_over_8%_on_H,_where_near_or_over_the_valence_edge_eV": {"r²SCAN": -0.52, "HSE06": -1.53, "DD-PBE0": -2.24, "HISS": -2.32, "HSE06, relaxed": -1.55}, "formation_energy_eV": {"r²SCAN": 1.22, "HSE06": 1.08, "DD-PBE0": 0.76, "HISS": 0.65, "HSE06, relaxed": 1.05}, "of_which_the_images'_correction_in_r²SCAN_eV": 0.13, "to_add_for_a_free_energy_eV": {"for its H, against 0.05 bar of H₂": {"100 °C": 0.33}}}, {"charge": "−1", "searched_as": "a hydroxyl beside two trapped electrons", "starting_structures": "88, of which 62 gave electrons to the conduction band, 5 went to another place or bonding and 2 trapped their charge elsewhere in the film", "hydrogen_is": "a hydroxyl", "hydrogen": [{"nearest_O_Å": 1.022, "next_O_Å": 1.55, "between_those_O_Å": 2.56, "nearest_O's_metals": "Zn at 1.93 Å (4 O), Zn at 1.93 Å (4 O)", "Bader_charge_e": 0.63}], "trapped_electrons": {"of_the_highest_filled_level": "In with 3 O has 19% (and gains 0.68 e), Zn with 3 O has 11% (and gains 0.31 e)", "closest_of_those_metals": "In–Zn at 2.73 Å, against 3.70 in the perfect film"}, "from_the_chosen_site_Å": 3.41, "film's_change": {"furthest_move": "O by 1.39 Å", "move_over_0.5_Å": "1 O and 1 Zn", "bonds_broken": "1 In–O and 1 Zn–O", "bonds_made": "1 In–O"}, "atoms_within_3.5_Å_xyz": "H 0.00 0.00 0.00; O 0.28 0.36 0.91; O -0.38 -0.31 -1.47; Zn 2.16 -0.04 1.06; Zn -1.39 1.35 -1.68; Zn -0.43 -0.10 2.65; Zn 1.37 2.53 -0.58; Zn 0.71 -2.68 1.18; O 2.76 1.22 -0.34; Zn 0.91 -0.53 -2.89; O -0.51 2.91 -0.90; O 2.44 -1.96 0.61; O -0.70 -3.18 -0.13; Zn -2.95 1.11 1.35; O 0.16 -1.94 2.90; In -0.86 -2.56 -2.22", "H's_wavenumbers_cm⁻¹": [2564, 1192, 1058], "trapped_electrons'_Kohn–Sham_level_eV": {"r²SCAN": 0.33, "HSE06": -0.1, "DD-PBE0": -0.75, "HISS": -0.45, "HSE06, relaxed": -0.28}, "formation_energy_eV": {"r²SCAN": 0.86, "HSE06": 0.72, "DD-PBE0": 0.42, "HISS": 0.57, "HSE06, relaxed": 0.68}, "of_which_the_images'_correction_in_r²SCAN_eV": 0.08, "to_add_for_a_free_energy_eV": {"for its H, against 0.05 bar of H₂": {"100 °C": 0.42}}, "relaxed_at_+1,_in_r²SCAN_at_the_lower_cutoff": {"over_the_form_given_at_+1_eV": 0.23, "film's_furthest_atom_from_its_first_place_Å": 0.35}}], "level_(+1/−1)_from_the_conduction_edge_eV": {"r²SCAN": 1.05, "HSE06": 0.9, "DD-PBE0": 0.6, "HISS": 0.73, "HSE06, relaxed": 0.87}, "that_level_with_each_form_at_−1_eV": {"searched as H⁻ on metal": {"r²SCAN": 1.23, "HSE06": 1.09, "DD-PBE0": 0.77, "HISS": 0.77, "HSE06, relaxed": 1.06}, "searched as a hydroxyl beside two trapped electrons": {"r²SCAN": 1.05, "HSE06": 0.9, "DD-PBE0": 0.6, "HISS": 0.73, "HSE06, relaxed": 0.87}}, "stable_charge_at_the_conduction_edge,_before_any_hop": {"r²SCAN": "+1", "HSE06": "+1", "DD-PBE0": "+1", "HISS": "+1", "HSE06, relaxed": "+1"}, "those_methods_agree_on_it": true, "notes": ["At charge +1, the film doesn't go back once the defect is undone, but in r²SCAN stays 0.07 eV over where it began.", "At charge 0, in relaxed HSE06, the electrons lie in the conduction band, so there is no value.", "At charge 0, the program warns of gap_may_close in relaxed HSE06.", "At charge 0, relaxing in HSE06 led to another structure, with a move of 2.7 Å, so that has no value.", "In the second form at −1, in r²SCAN, HSE06 and relaxed HSE06, the highest filled level lies over the conduction edge or within 0.3 eV of it, so in a larger cell the band may take its electrons."], "note_on_the_runs": "A run of rough relaxations has up to four, with the time of all and the steps of the longest.", "run_times": ["rough r²SCAN relaxations of a search, in our DFT code, 55 runs (150 to 151 atoms): 73 to 1,814 s each on 4 vCPUs (AMD EPYC, Intel Xeon).", "relaxations with a learned potential, and not DFT, 2 runs (151 atoms): 6 to 7 s each on one shared H100.", "r²SCAN relaxation and single point, in our DFT code, 6 runs (150 to 151 atoms): 116 to 555 s each on 8 vCPUs (AMD EPYC, Intel Xeon).", "single points in HSE06, DD-PBE0, HISS, with the search for lower states, in our DFT code, 3 runs (151 atoms): 45 to 158 s each on one H100.", "HSE06 relaxation and single point, in our DFT code, 3 runs (151 atoms): 23 to 71 s each on one H100.", "r²SCAN force constants by finite differences, in our DFT code, 3 runs (151 atoms): 511 to 815 s each on 8 vCPUs (Intel Xeon).", "the molecule H₂ in each method, in our DFT code (2 atoms): 64 s on one H200.", "single points in HSE06, DD-PBE0, HISS, with the search for lower states, in our DFT code (151 atoms): 1,006 s on 16 vCPUs (Intel Xeon).", "HSE06 relaxation and single point, in our DFT code (151 atoms): 370 s on 16 vCPUs (AMD EPYC).", "rough r²SCAN relaxations of a search, in our DFT code (150 atoms): 9 s on one H200.", "r²SCAN relaxation and single point, in our DFT code (150 atoms): 10 s on one H200.", "single points in HSE06, DD-PBE0, HISS, with the search for lower states, in our DFT code (150 atoms): 34 s on one H200.", "HSE06 relaxation and single point, in our DFT code (150 atoms): 20 s on one H200.", "single points in r²SCAN, HSE06, DD-PBE0, HISS, with the search for lower states, in our DFT code (150 atoms): 89 s on one H200.", "single points in HSE06, with the search for lower states, in our DFT code (150 atoms): 38 s on one H200."]}